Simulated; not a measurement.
{"series": "Ions by the loss of Cl from ZrCpₙCl2, in the gas", "what_changes": "the number of Cp ligands, n", "about": "These values are gathered from the members' own records, and the series may have further members that aren't given here. A pair of members is compared in the methods that have both. The methods disagree on it if two put it in opposite orders, each by more than any stated margin, and it's otherwise too close to tell if one is within that margin. Signs are counted likewise. A percentage is null where the mean size is within the margin. Agreement between methods doesn't show that they're right.", "quantities": [{"quantity": "the threshold at 0 K of dissociative attachment, with the electron on what is lost, in eV", "methods_and_checks": ["A threshold is the least energy that an electron has to bring for the parts at rest, with no barrier or resonance calculated, and a negative one means that the step gives out energy. Single points in PySCF, in a triple-zeta basis with diffuse functions (quadruple zeta for CCSD(T)), on ωB97X-D3(BJ) structures, with a shared spin–orbit shift and, unless the value is vertical, zero-point energy. A member may never have been made. Each ion has the lowest form that any start reached. Other isomers weren't searched for, and may lie lower. Thresholds of attachment aren't checked against measurements."], "members": [{"member": "e⁻ + ZrCl2 → ZrCl + Cl⁻", "note": "The doublet of ZrCl lies too close to its quartet to be sure of its spin.", "ωB97M-V": 1.77, "PBE0-D3(BJ)": 1.74, "r²SCAN-D4": 1.72, "B2GP-PLYP-D3(BJ)": 1.94, "CCSD(T)": 1.92}, {"member": "e⁻ + ZrCpCl2 → ZrCpCl + Cl⁻", "ωB97M-V": 1.59, "PBE0-D3(BJ)": 1.54, "r²SCAN-D4": 1.54, "B2GP-PLYP-D3(BJ)": 1.66, "CCSD(T)": 1.62}, {"member": "e⁻ + ZrCp2Cl2 → ZrCp2Cl + Cl⁻", "ωB97M-V": 0.78, "PBE0-D3(BJ)": 0.8, "r²SCAN-D4": 0.8, "B2GP-PLYP-D3(BJ)": 0.95}], "agreement": {"margin": 0.05, "all methods": {"on_each_member's_sign": {"agree": 3, "disagree": 0}, "on_each_pair's_order": {"agree": 3, "disagree": 0}}, "PBE0-D3(BJ) against ωB97M-V": {"on_each_member's_sign": {"agree": 3, "disagree": 0}, "on_each_pair's_order": {"agree": 3, "disagree": 0}, "mean_difference": -0.02, "mean_absolute_difference_as_percent_of_the_mean_size": 2.4, "mean_absolute_difference_in_changes_between_members_as_percent_of_their_mean_size": 7.1}, "r²SCAN-D4 against ωB97M-V": {"on_each_member's_sign": {"agree": 3, "disagree": 0}, "on_each_pair's_order": {"agree": 3, "disagree": 0}, "mean_difference": -0.0267, "mean_absolute_difference_as_percent_of_the_mean_size": 2.9, "mean_absolute_difference_in_changes_between_members_as_percent_of_their_mean_size": 7.1}, "B2GP-PLYP-D3(BJ) against ωB97M-V": {"on_each_member's_sign": {"agree": 3, "disagree": 0}, "on_each_pair's_order": {"agree": 3, "disagree": 0}, "mean_difference": 0.137, "mean_absolute_difference_as_percent_of_the_mean_size": 9.9, "mean_absolute_difference_in_changes_between_members_as_percent_of_their_mean_size": 10.1}, "CCSD(T) against ωB97M-V": {"on_each_member's_sign": {"agree": 2, "disagree": 0}, "on_each_pair's_order": {"agree": 1, "disagree": 0}, "mean_difference": 0.09, "mean_absolute_difference_as_percent_of_the_mean_size": 5.4, "mean_absolute_difference_in_changes_between_members_as_percent_of_their_mean_size": 66.7}}}, {"quantity": "the threshold at 0 K of dissociative ionisation, in eV", "methods_and_checks": ["A threshold is the least energy that an electron has to bring for the parts at rest, with no barrier or resonance calculated, and a negative one means that the step gives out energy. Single points in PySCF, in a triple-zeta basis with diffuse functions (quadruple zeta for CCSD(T)), on ωB97X-D3(BJ) structures, with a shared spin–orbit shift and, unless the value is vertical, zero-point energy. A member may never have been made. Each ion has the lowest form that any start reached. Other isomers weren't searched for, and may lie lower. The check that follows covers only the members that are marked as within it. On 16 measured thresholds of dissociative ionisation (of halomethanes, three hydrides and three carbonyls), ωB97M-V is off by a mean of 0.25 eV (2.1%), which passes the limit of 3% that was set beforehand, as do its trends."], "members": [{"member": "e⁻ + ZrCl2 → ZrCl⁺ + Cl + 2 e⁻", "ωB97M-V": 11.88, "PBE0-D3(BJ)": 11.89, "r²SCAN-D4": 11.95, "B2GP-PLYP-D3(BJ)": 11.9, "CCSD(T)": 11.92}, {"member": "e⁻ + ZrCpCl2 → ZrCpCl⁺ + Cl + 2 e⁻", "ωB97M-V": 11.38, "PBE0-D3(BJ)": 11.37, "r²SCAN-D4": 11.53, "B2GP-PLYP-D3(BJ)": 11.48, "CCSD(T)": 11.54}, {"member": "e⁻ + ZrCp2Cl2 → ZrCp2Cl⁺ + Cl + 2 e⁻", "ωB97M-V": 10.47, "PBE0-D3(BJ)": 10.4, "r²SCAN-D4": 10.52, "B2GP-PLYP-D3(BJ)": 10.5}], "agreement": {"margin": 0.05, "all methods": {"on_each_member's_sign": {"agree": 3, "disagree": 0}, "on_each_pair's_order": {"agree": 3, "disagree": 0}}, "PBE0-D3(BJ) against ωB97M-V": {"on_each_member's_sign": {"agree": 3, "disagree": 0}, "on_each_pair's_order": {"agree": 3, "disagree": 0}, "mean_difference": -0.0233, "mean_absolute_difference_as_percent_of_the_mean_size": 0.3, "mean_absolute_difference_in_changes_between_members_as_percent_of_their_mean_size": 5.7}, "r²SCAN-D4 against ωB97M-V": {"on_each_member's_sign": {"agree": 3, "disagree": 0}, "on_each_pair's_order": {"agree": 3, "disagree": 0}, "mean_difference": 0.09, "mean_absolute_difference_as_percent_of_the_mean_size": 0.8, "mean_absolute_difference_in_changes_between_members_as_percent_of_their_mean_size": 7.1}, "B2GP-PLYP-D3(BJ) against ωB97M-V": {"on_each_member's_sign": {"agree": 3, "disagree": 0}, "on_each_pair's_order": {"agree": 3, "disagree": 0}, "mean_difference": 0.05, "mean_absolute_difference_as_percent_of_the_mean_size": 0.4, "mean_absolute_difference_in_changes_between_members_as_percent_of_their_mean_size": 5.7}, "CCSD(T) against ωB97M-V": {"on_each_member's_sign": {"agree": 2, "disagree": 0}, "on_each_pair's_order": {"agree": 1, "disagree": 0}, "mean_difference": 0.1, "mean_absolute_difference_as_percent_of_the_mean_size": 0.9, "mean_absolute_difference_in_changes_between_members_as_percent_of_their_mean_size": 24.0}}}, {"quantity": "the threshold at 0 K of dissociative attachment, with the electron on what remains, in eV", "methods_and_checks": ["A threshold is the least energy that an electron has to bring for the parts at rest, with no barrier or resonance calculated, and a negative one means that the step gives out energy. Single points in PySCF, in a triple-zeta basis with diffuse functions (quadruple zeta for CCSD(T)), on ωB97X-D3(BJ) structures, with a shared spin–orbit shift and, unless the value is vertical, zero-point energy. A member may never have been made. Each ion has the lowest form that any start reached. Other isomers weren't searched for, and may lie lower. Thresholds of attachment aren't checked against measurements."], "members": [{"member": "e⁻ + ZrCl2 → ZrCl⁻ + Cl", "note": "In the reference determinant of B2GP-PLYP-D3(BJ), ZrCl⁻ is a mixture of spins (⟨S²⟩ is 2.22, against 2.00 for a pure triplet), which makes B2GP-PLYP-D3(BJ) less sure.", "ωB97M-V": 4.23, "PBE0-D3(BJ)": 4.32, "r²SCAN-D4": 4.39, "B2GP-PLYP-D3(BJ)": 4.37, "CCSD(T)": 4.15}, {"member": "e⁻ + ZrCpCl2 → ZrCpCl⁻ + Cl", "note": "The methods disagree on the spin of ZrCpCl⁻: the doublet is lower in ωB97M-V, by up to 0.03 eV. The relaxed ZrCpCl⁻ is taken as the quartet in every method.", "ωB97M-V": 4.49, "PBE0-D3(BJ)": 4.21, "r²SCAN-D4": 4.21, "B2GP-PLYP-D3(BJ)": 4.45, "CCSD(T)": 4.36}, {"member": "e⁻ + ZrCp2Cl2 → ZrCp2Cl⁻ + Cl", "note": "The methods disagree on the spin of ZrCp2Cl⁻: the triplet is lower in PBE0-D3(BJ) and r²SCAN-D4, by up to 0.03 eV. The relaxed ZrCp2Cl⁻ is taken as the singlet in every method.", "ωB97M-V": 3.88, "PBE0-D3(BJ)": 3.87, "r²SCAN-D4": 3.89, "B2GP-PLYP-D3(BJ)": 3.91}], "agreement": {"margin": 0.05, "all methods": {"on_each_member's_sign": {"agree": 3, "disagree": 0}, "on_each_pair's_order": {"agree": 2, "disagree": 1}}, "PBE0-D3(BJ) against ωB97M-V": {"on_each_member's_sign": {"agree": 3, "disagree": 0}, "on_each_pair's_order": {"agree": 2, "disagree": 1}, "mean_difference": -0.0667, "mean_absolute_difference_as_percent_of_the_mean_size": 3.0, "mean_absolute_difference_in_changes_between_members_as_percent_of_their_mean_size": 60.7}, "r²SCAN-D4 against ωB97M-V": {"on_each_member's_sign": {"agree": 3, "disagree": 0}, "on_each_pair's_order": {"agree": 2, "disagree": 1}, "mean_difference": -0.0367, "mean_absolute_difference_as_percent_of_the_mean_size": 3.6, "mean_absolute_difference_in_changes_between_members_as_percent_of_their_mean_size": 72.1}, "B2GP-PLYP-D3(BJ) against ωB97M-V": {"on_each_member's_sign": {"agree": 3, "disagree": 0}, "on_each_pair's_order": {"agree": 3, "disagree": 0}, "mean_difference": 0.0433, "mean_absolute_difference_as_percent_of_the_mean_size": 1.7, "mean_absolute_difference_in_changes_between_members_as_percent_of_their_mean_size": 29.5}, "CCSD(T) against ωB97M-V": {"on_each_member's_sign": {"agree": 2, "disagree": 0}, "on_each_pair's_order": {"agree": 1, "disagree": 0}, "mean_difference": -0.105, "mean_absolute_difference_as_percent_of_the_mean_size": 2.4, "mean_absolute_difference_in_changes_between_members_as_percent_of_their_mean_size": 19.2}}}]}